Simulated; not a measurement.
{"formula": "Pt3Ag", "space_group": "P4/mmm", "property": "orbital make-up of the electronic states", "method": {"name": "r²SCAN, with Löwdin's projections of the states", "program": "our DFT code", "known_error": "In our tests on 61 crystals, our DFT code and VASP agreed within 0.05 eV on a centre and 1 point on a share nine times in ten, but another choice of orbitals often changes a share by 10 to 60% of itself, and typically moves a centre by 0.1 eV, or by 0.3 for an early metal's d and 0.7 for a metal's p."}, "notes": ["Our DFT code projects the states on free atoms' orbitals, made orthogonal by Löwdin's method, and our own script averages over energy, so counts and shares are approximate.", "A shell's centre is the mean energy of the middle 80% of its filled states, over all its element's atoms, and its marks are the means around their 10% and 90% points. Its count includes its share of the bonds, so a formally empty shell has one too.", "Energies are from the Fermi level, and states are counted down to −12 eV. A shell may have gaps between its marks, so its centre is a mean and needn't be a level. Weight in a distant band can pull a mark far out, and the centre too.", "Densities of states are of both spins, and are converged to about 5%, except beside narrow peaks and in dips. Those at the Fermi level are averaged over about 0.1 eV, so beside a steep edge they take in its tail.", "The rest of the states lies in shells that aren't named, such as most elements' outer s, or in no orbital, as between the atoms. Most metals' empty p shells aren't projected on, so their neighbours' counts and shares take in part of that weight.", "These states are calculated without spin–orbit coupling, which would split Pt 5d."], "caution": "The crystal's structure or ground state is in some doubt; see the notes after the results.", "values": {"filled_shells": {"Pt 5d": {"electrons_per_atom": 9.0, "centre_eV": -3.13, "lower_mark_eV": -5.9, "upper_mark_eV": -0.6}, "Ag 4d": {"electrons_per_atom": 9.8, "centre_eV": -4.34, "lower_mark_eV": -5.9, "upper_mark_eV": -2.3}}, "states_at_the_fermi_level_per_eV_per_atom": 1.0, "mean_states_per_eV_per_atom_in_ranges_from_the_fermi_level": {"−1.5 to 0 eV": 1.28, "−0.3 to 0 eV": 1.28, "0 to 0.3 eV": 0.89, "0 to 1.5 eV": 0.45}, "shares_at_the_fermi_level_percent": {"Pt 5d": 89, "Ag 4d": 3, "the rest": 8}, "states_at_the_fermi_level_per_eV_per_atom_of_its_element": {"Pt 5d": 1.18, "Ag 4d": 0.12}}, "structure": {"cell": {"a": 2.773, "c": 8.186}, "sites": [["Pt", "1a", 0, 0, 0], ["Pt", "2h", 0.5, 0.5, 0.2408], ["Ag", "1b", 0, 0, 0.5]], "relaxed_in": "r²SCAN", "starting_structure": "a calculated one from the Alexandria database"}, "ground_state": {"method": "r²SCAN", "program": "our DFT code", "energy_above_hull_meV_per_atom": 51, "magnetic_order": "antiferromagnetic", "kind_of_order_is_decided_in_this_method": false}, "notes_on_the_results": {"notes": ["Within 1.5 eV of the Fermi level the density of states, per eV and atom and averaged over about 0.1 eV, is highest (1.48) at −1.20 eV. Within 1.5 eV of the Fermi level it is lowest (0.26) at +1.20 eV.", "The remaining notes are on the crystal's structure and ground state.", "Another structure of this formula, one from Alexandria in space group R-3m, lies 24 meV per atom below the crystal.", "Another structure of this formula, one from the Materials Project in space group Pm-3m, lies 7 meV per atom below the crystal.", "The magnetic order is undecided, since the lowest states are too close to rank with confidence. DFT often gives a metal weak moments that the real one lacks, so this one's may not be real.", "Spin–orbit coupling takes the ground state's density of states at the Fermi level from 1.00 to 1.29 per eV per atom. So large a change may come from a sharp peak, and is then unreliable.", "The moments vanish in a run with spin–orbit coupling, so the magnetic order that is given may exist only without it."]}, "run_times": {"this_property": ["Our DFT code, r²SCAN single point with density of states, 2 runs (8 atoms, 2,304-point k-mesh for the density of states, spin-polarised): 32 s (507 k-points) and 46 s (1,444 k-points) on 16 vCPUs (Intel Xeon)."]}}